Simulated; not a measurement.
{"material": "amorphous Ge₅₀Ga₁₆S₃₄", "family": "infrared chalcogenide glasses", "design": {"base": "Ge", "second": "S", "second_percent": 34, "third": "Ga", "third_percent": 16, "fourth": null, "fourth_percent": 0}, "nominal_atomic_percent": {"Ga": 16.0, "Ge": 50.0, "S": 34.0}, "method": "One cell of this glass, which learned potentials quenched from the melt and DFT then relaxed. One cell's values scatter about the glass's. The melts were cooled under a load, which was chosen to bring six trial glasses near their measured densities. So fast a quench leaves more disorder than a real glass has, and the composition may really crystallise or unmix. VASP then calculated the cells in r²SCAN+rVV10 at one k-point, without spin. A cell counts as relaxed if no force is over 0.15 eV/Å. A learned potential proposes how the ions follow a strain or a field, and directions in which it slides are pinned. That can leave one cell's modulus a fifth too high. The moduli are Voigt's averages, an upper bound. Neighbours are counted within 0.4 Å of the sum of their covalent radii but not across four-membered rings, and their means are over the atoms. The mean bond length averages each kind of bond's median. The formation energy is from the elements' crystals and molecules, whose runs had their own cutoff and k-meshes, with no correction. The electrons' responses are plain r²SCAN's. The spectrum is of independent electrons on a finer mesh, with the empty bands raised by HSE06's shift. Tauc's line is fitted where α is 100,000 to 400,000 per cm. The index is at 1550 nm, from that spectrum alone. The index leaves out the defects' absorption, below the Tauc gap or under 0.25 eV in r²SCAN. A nearly gapless cell's index can be a fifth from the others'.", "check_against_measurements": {"summary": "Against measurements on chalcogenide films and glasses, this method's mean error, and its root-mean-square error in a change, were: density 3% low and 4% (32 cases, and 1 with no value); Young's modulus 14% low and 20% (32 cases); index 7% high and 11% (18 cases); dielectric constant κ 4% high and 24% (8 cases, and 2 with no value); Tauc gap 22% low and 29% (27 cases). Over amorphous materials of all sorts, they were 1% high and 2% for 50 bond lengths, and 1% high and 13% for 53 coordination numbers. Between like materials the Tauc gap did no better than predicting no change. There were too few cases to judge dielectric constant κ. No formation energy or thermal conductivity was compared.", "properties": {"density": {"bar": "met", "least_change_taken_as_resolved": "10%"}, "Young's modulus": {"bar": "missed, with an error in a change of 20%, against a bar of 13% and 44% for predicting no change", "least_change_taken_as_resolved": "22%"}, "refractive index": {"bar": "missed, with an error in a change of 11%, against a bar of 3.5% and 22% for predicting no change", "least_change_taken_as_resolved": "13%"}, "mean bond length": {"bar": "missed, with an error in a change of 2.7% among films, against a bar of 2% and 22% for predicting no change", "least_change_taken_as_resolved": "4%"}, "mean coordination number": {"bar": "missed, with an error in a change of 13% (15% among films), against a bar of 10% and 69% for predicting no change", "least_change_taken_as_resolved": "17%"}}, "failed": {"Tauc gap, between like materials": "an error in a change of 29%, against a bar of 9% and 24% for predicting no change"}}, "atoms_in_the_cell": {"Ga": 16, "Ge": 50, "S": 34}, "density_g_per_cm3": 4.231, "youngs_modulus_gpa": 66.791, "mean_coordination": 3.48, "mean_bond_length_angstrom": 2.4, "formation_energy_ev_per_atom": -0.192, "static_dielectric_constant": 15.612, "refractive_index": 3.571, "tauc_gap_ev": 0.821, "bulk_modulus_gpa": 41.654, "shear_modulus_gpa": 27.09, "electronic_dielectric_constant": 11.097, "hse06_gap_between_levels_at_gamma_ev": 1.048, "failures": [], "structure_from_the_learned_potential": {"cubic_cell_side_angstrom": 13.247, "positions_angstrom": {"Ga": [[1.34, 5.181, 4.055], [9.299, 2.252, 9.31], [7.304, 3.953, 5.022], [4.461, 6.059, 11.97], [1.416, 1.022, 4.531], [4.951, 5.208, 2.956], [4.903, 8.66, 8.813], [7.714, 10.142, 10.525], [6.571, 11.734, 7.058], [3.79, 11.333, 4.742], [0.812, 12.472, 11.564], [3.811, 3.592, 6.573], [4.692, 12.101, 9.996], [2.306, 6.902, 7.572], [3.528, 7.872, 1.882], [11.832, 6.252, 2.099]], "Ge": [[3.281, 13.191, 1.457], [1.529, 7.417, 11.806], [8.41, 5.335, 12.869], [10.56, 9.177, 12.802], [9.116, 1.295, 0.23], [8.78, 10.637, 2.509], [3.329, 4.942, 8.541], [7.148, 5.12, 9.147], [11.089, 3.498, 4.328], [6.85, 0.52, 12.718], [2.824, 9.838, 3.017], [10.63, 11.234, 0.906], [9.135, 5.534, 10.536], [11.755, 4.19, 6.581], [5.732, 12.49, 1.302], [12.349, 10.095, 4.307], [10.245, 0.21, 8.328], [3.357, 2.171, 11.786], [12.109, 6.586, 6.767], [5.566, 1.995, 7.396], [11.11, 11.992, 10.132], [12.624, 11.685, 2.411], [10.161, 9.017, 3.808], [12.614, 7.861, 13.034], [8.445, 7.783, 13.141], [6.099, 4.544, 13.015], [8.944, 1.242, 2.793], [11.074, 1.035, 4.209], [1.286, 9.241, 4.854], [9.707, 10.344, 7.432], [1.62, 11.27, 1.47], [7.388, 12.538, 3.225], [9.749, 7.169, 7.102], [5.816, 2.503, 11.631], [0.915, 6.984, 5.592], [11.878, 13.244, 6.38], [10.262, 7.53, 9.574], [1.964, 3.844, 10.343], [10.108, 9.813, 10.517], [10.838, 13.056, 12.445], [12.755, 4.111, 9.885], [10.106, 3.628, 0.319], [8.866, 3.782, 3.074], [10.576, 3.509, 10.981], [12.524, 6.559, 9.203], [2.442, 10.519, 6.727], [5.078, 6.317, 9.609], [7.126, 9.057, 1.524], [6.858, 2.705, 9.403], [8.189, 5.253, 6.927]], "S": [[6.863, 12.356, 10.803], [1.118, 7.939, 9.567], [0.004, 12.02, 9.544], [4.841, 13.013, 7.811], [5.721, 7.484, 2.644], [9.882, 6.895, 3.075], [12.762, 4.288, 2.892], [6.96, 8.237, 11.444], [2.821, 5.656, 2.277], [2.178, 5.215, 12.156], [6.898, 9.819, 8.312], [3.846, 8.491, 6.787], [12.868, 0.768, 12.702], [9.688, 3.549, 7.318], [12.948, 0.722, 2.92], [6.157, 11.309, 4.851], [8.879, 8.841, 5.731], [0.012, 8.044, 1.934], [13.065, 2.996, 7.918], [2.749, 2.039, 0.73], [11.79, 10.906, 6.405], [1.173, 10.531, 12.67], [3.732, 10.136, 10.065], [3.441, 0.296, 3.762], [5.576, 10.381, 0.537], [11.854, 5.75, 13.116], [5.181, 5.009, 5.206], [6.981, 1.778, 5.703], [5.929, 3.584, 1.807], [8.753, 12.451, 6.8], [2.047, 3.213, 5.071], [3.549, 8.082, 12.734], [3.066, 13.243, 11.203], [0.883, 0.044, 6.457]]}}, "structure_relaxed_by_dft": {"cubic_cell_side_angstrom": 13.183, "positions_angstrom": {"Ga": [[1.322, 5.176, 3.982], [9.227, 2.263, 9.206], [7.259, 3.923, 5.019], [4.473, 6.013, 11.964], [1.38, 1.043, 4.454], [4.927, 5.111, 2.975], [4.845, 8.573, 8.806], [7.636, 10.04, 10.499], [6.523, 11.65, 7.038], [3.736, 11.308, 4.74], [0.819, 12.393, 11.454], [3.732, 3.549, 6.526], [4.66, 12.038, 9.938], [2.293, 6.866, 7.508], [3.553, 7.827, 1.874], [11.793, 6.212, 2.027]], "Ge": [[3.28, 13.157, 1.446], [1.555, 7.43, 11.756], [8.465, 5.247, 12.95], [10.519, 9.138, 12.81], [9.068, 1.321, 0.171], [8.779, 10.671, 2.538], [3.257, 4.895, 8.508], [7.117, 5.101, 9.117], [10.988, 3.579, 4.311], [6.82, 0.495, 12.629], [2.829, 9.779, 3.013], [10.587, 11.255, 0.893], [9.056, 5.519, 10.549], [11.74, 4.147, 6.555], [5.71, 12.452, 1.308], [12.297, 10.062, 4.247], [10.188, 0.214, 8.294], [3.333, 2.151, 11.721], [12.082, 6.55, 6.776], [5.463, 1.953, 7.325], [11.053, 11.878, 10.056], [12.586, 11.659, 2.356], [10.127, 8.984, 3.794], [12.609, 7.857, 12.952], [8.463, 7.706, 13.166], [6.116, 4.502, 13.004], [8.886, 1.339, 2.765], [10.984, 1.104, 4.203], [1.298, 9.297, 4.886], [9.65, 10.266, 7.403], [1.644, 11.222, 1.451], [7.347, 12.566, 3.248], [9.719, 7.097, 7.079], [5.793, 2.494, 11.569], [0.911, 6.999, 5.506], [11.787, 0.009, 6.347], [10.206, 7.473, 9.561], [1.932, 3.825, 10.341], [10.031, 9.736, 10.513], [10.785, 13.018, 12.307], [12.682, 4.071, 9.863], [10.242, 3.518, 0.179], [8.752, 3.941, 3.022], [10.492, 3.487, 10.848], [12.478, 6.525, 9.201], [2.409, 10.547, 6.815], [5.039, 6.242, 9.601], [7.147, 9.05, 1.532], [6.78, 2.679, 9.315], [8.121, 5.231, 6.892]], "S": [[6.858, 12.309, 10.697], [1.109, 7.948, 9.528], [0.013, 11.866, 9.446], [4.733, 12.91, 7.745], [5.744, 7.392, 2.582], [9.82, 6.872, 2.998], [12.711, 4.251, 2.819], [6.945, 8.111, 11.464], [2.828, 5.61, 2.23], [2.161, 5.228, 12.138], [6.856, 9.706, 8.276], [3.835, 8.468, 6.762], [12.818, 0.802, 12.544], [9.627, 3.476, 7.188], [12.835, 0.77, 2.854], [6.138, 11.224, 4.802], [8.833, 8.767, 5.688], [0.077, 7.983, 1.941], [12.984, 2.903, 7.922], [2.725, 2.081, 0.737], [11.706, 10.865, 6.346], [1.139, 10.457, 12.604], [3.762, 10.052, 10.135], [3.441, 0.367, 3.741], [5.586, 10.336, 0.531], [11.874, 5.714, 12.97], [5.104, 5.005, 5.227], [6.863, 1.725, 5.614], [5.907, 3.46, 1.84], [8.694, 12.37, 6.758], [1.867, 3.232, 5.13], [3.572, 8.066, 12.674], [3.109, 13.107, 11.309], [0.864, 0.004, 6.363]]}}, "run_times": ["melt and quench on a learned NEP in LAMMPS, and an anneal on PET-MAD-S 1.6, 6 runs (100 atoms): 838 to 1,023 s each on 4 vCPUs (Intel Xeon).", "r²SCAN+rVV10 relaxation in VASP, 6 runs (100 atoms): 301 to 524 s each on 16 vCPUs (AMD EPYC, Intel Xeon).", "r²SCAN response to a field in VASP, 4 runs (100 atoms): 944 to 2,172 s each on 16 vCPUs (AMD EPYC, Intel Xeon).", "r²SCAN+rVV10 force constants in VASP, 4 runs (100 atoms): 378 to 482 s each on 16 vCPUs (AMD EPYC, Intel Xeon).", "r²SCAN+rVV10 elastic constants in VASP, 6 runs (100 atoms): 558 to 1,674 s each on 16 vCPUs (AMD EPYC, Intel Xeon).", "HSE06 levels in VASP, 4 runs (100 atoms): 117 to 284 s each on 16 vCPUs (AMD EPYC, Intel Xeon).", "r²SCAN optical spectrum in VASP, 4 runs (100 atoms): 330 to 769 s each on 16 vCPUs (AMD EPYC, Intel Xeon)."]}